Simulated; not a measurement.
{"formula": "Li2RuO3", "space_group": "C2/c", "property": "band gap", "method": {"name": "HSE06, without phonons or spin–orbit coupling", "program": "dft", "known_error": "In our one test on a magnet of a 4d or 5d metal HSE06's gap was about 2 eV wider than the measured one, and in 44 magnetic insulators of 3d metals it missed by 0.7 eV on average."}, "notes": ["HSE06's band edges were sought on its k-mesh, at points where the ground state's bands lie at or near their edges, and where its own levels pointed to a narrower gap. So a place that symmetry doesn't fix is usually taken from those bands, and is only rough.", "An atomic sphere holds only a third to three quarters of a 4d or 5d ion's spin.", "Coordinates of k are in the reciprocal axes of the conventional cell.", "The remaining notes are on the crystal's structure and ground state.", "r²SCAN can choose the wrong magnetic order, or give one to a crystal that really has none."], "caution": "Some of these results are doubtful; see the notes after them.", "structure": {"cell": {"a": 5.149, "b": 8.3, "c": 9.855, "beta": 99.3}, "sites": [["Li", "4c", 0.25, 0.25, 0], ["Li", "4e", 0, 0.583, 0.25], ["Li", "8f", 0.2279, 0.4163, 0.496], ["Ru", "4e", 0, 0.2306, 0.25], ["Ru", "4e", 0, 0.9341, 0.25], ["O", "8f", 0.1242, 0.0831, 0.1184], ["O", "8f", 0.1324, 0.4094, 0.1381], ["O", "8f", 0.1359, 0.2438, 0.6388]], "relaxed_in": "r²SCAN", "starting_structure": "a calculated one from the Open Quantum Materials Database"}, "values": {"band_gap_eV": 1.7, "gap_type": "indirect", "valence_top_at": "near k = (0.42, 0.08, −0.42)", "conduction_bottom_at": "near k = (0.25, 1, 0.25)", "least_direct_gap_eV": 1.77, "least_direct_gap_at": "near k = (0.58, 0, −0.42)", "sizes_of_the_largest_moments_within_atomic_spheres_μB": {"Ru": 0.62}}, "measured": ["Measured on Li2RuO3 (monoclinic dimerized honeycomb (valence bond crystal), P21/m): band gap 0.11 eV (single crystal, 300 K, infrared reflectance with Tauc-Lorentz fit)."], "ground_state": {"method": "r²SCAN", "program": "dft", "energy_above_hull_meV_per_atom": 0, "band_gap_eV": 0.12, "magnetic_order": "antiferromagnetic", "kind_of_order_is_decided_in_this_method": false}, "notes_on_the_results": {"notes": ["HSE06 can hold up moments and open a false gap in a compound of a 4d or 5d metal that is really a metal, as many ruthenates and molybdates are.", "The remaining notes are on the crystal's structure and ground state.", "The magnetic order is undecided, since the lowest states are too close to rank with confidence.", "The ground state leaves out spin–orbit coupling, which is strong on Ru, and can change or remove the moments, and with them the order and any gap."]}, "run_times": {"this_property": ["HSE06 single point with band energies, 2 runs (24 atoms, 32 k-points, spin-polarised): 95 s (bands at 5 k-points) and 2.1 min (bands at 9 k-points) on 16 vCPUs (Intel Xeon)."]}}